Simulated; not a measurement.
{"formula": "ZnTe", "space_group": "F-43m", "property": "point defect", "of": {"defect": "Te vacancy"}, "method": {"name": "r²SCAN+rVV10 supercell at one k-point, searched from several starting structures in PBEsol, corrected for its size, and set against HSE06's band edges, with the energies of the states that are stable or nearly so from a larger supercell of 128 atoms", "program": "VASP 6.6.1, with our DFT code for the band edges and the permittivity, and pydefect 0.10.1 for the correction", "known_error": "Seven anion vacancies' levels were 0.6 eV from measured ones on average; formation energies were 0.5 eV off for Schottky and Frenkel pairs, nearly all in halides, and a like calculation of neutral oxygen vacancies was 0.8 eV off; those tests had no larger supercell."}, "notes": ["Charges from +2 to 0 were calculated, in a supercell of 54 atoms whose images lie 12.9 Å apart. There, at one mean-value k-point, away from Γ, VASP relaxed seven defect structures with PBEsol, and then, with r²SCAN+rVV10, the best at each charge that the defect held. A relaxation stops, often at its first step in the second functional, once it is predicted to gain under 4 meV more in the first or 8 meV in the second, and that gain is counted. One that runs out of steps may have up to 50 meV left. The size correction (after Kumagai and Oba) uses a static permittivity of 10.3.", "Only the nearest neighbours are listed, so longer bonds may be left out.", "The remaining notes are on the crystal's structure and ground state.", "The gap in r²SCAN+rVV10 is typically 20 to 30% too narrow, by our tests.", "With spin–orbit coupling a gap in r²SCAN+rVV10 is usually too narrow, so it needn't be nearer the real one than the gap without."], "caution": "Some of these results are doubtful; see the notes after them.", "structure": {"cell": {"a": 6.082}, "sites": [["Zn", "4a", 0, 0, 0], ["Te", "4c", 0.25, 0.25, 0.25]], "relaxed_in": "r²SCAN+rVV10", "starting_structure": "a measured one from the Crystallography Open Database"}, "values": {"host_band_gap_eV": 2.32, "stable_charges": null, "transition_levels": [{"charges": "+2/0", "above_valence_band_eV": 0.85, "below_conduction_band_eV": 1.47}], "formation_energy_with_fermi_level_at_valence_band_top_eV": {"+2": 0.77, "+1": 2.09, "0": 2.47}, "formation_energy_with_fermi_level_in_mid_gap_eV": 2.47, "growth_for_these_energies": {"favours_the_defect": "most", "chemical_potentials_from_elements_at_0_K_eV": {"Te": -1.07}, "in_equilibrium_with": ["elemental Zn"]}, "opposite_growth": {"chemical_potentials_from_elements_at_0_K_eV": {"Te": 0.0}, "in_equilibrium_with": ["elemental Te"], "adds_to_formation_energy_eV": 1.07}, "capture_of_a_carrier": {"charge_before": 1, "captures": "hole", "zero_phonon_line_eV": 1.32, "relaxation_energy_eV": 0.78, "mean_phonon_energy_meV": 12, "huang_rhys_factor": 65.6, "classical_barrier_to_nonradiative_capture_eV": 0.09, "emission_peak_if_radiative_eV": 0.53, "emission_width_at_300_K_eV": 0.48}}, "ground_state": {"method": "r²SCAN+rVV10", "program": "our DFT code", "energy_above_hull_meV_per_atom": 0, "magnetic_order": "none"}, "notes_on_the_results": {"notes": ["Aligned by the mean electrostatic potential, HSE06's valence-band top lies 0.26 eV below r²SCAN+rVV10's, and its conduction-band bottom 0.22 eV above r²SCAN+rVV10's, whose gap is 1.84 eV with the supercell's settings. These values leave out spin–orbit coupling, which narrows the ground state's gap by 0.28 eV. Unless it is said below, a deep level stays put while those edges move, so its depth changes by that edge's shift.", "With r²SCAN+rVV10, VASP also relaxed the states that are stable or nearly so in a larger supercell, of 128 atoms whose images lie 17.2 Å apart, and corrected them likewise. That changed their energies by −0.04 eV at +2, +0.05 eV at +1 and +0.02 eV at 0. The results include those changes, while the structures, the relaxation that follows a capture and any other state's energy are the first cell's. Counting from the valence-band top, the first cell alone gave (+2/0) at 0.82 eV.", "The level (+2/0) takes more than one electron at once (negative U), and there the charge +1 lies 0.47 eV higher.", "At a charge of +2, its 4 nearest Zn (at first 2.63 Å away) move about 0.6 Å outwards. At a charge of 0, one Zn atom nearby moves 1.0 Å towards the site, and then has 1 Zn at 2.55 Å and 2 Te at 2.77 Å, while 3 other Zn atoms move 0.5 to 0.8 Å.", "At a charge of +1 the defect can capture a hole from the valence-band top, which frees 1.32 eV. The atoms then move, by 7.4 amu^½ Å in mass-weighted distance, and give 0.78 eV to phonons, so the emission peaks at 0.53 eV. Of that relaxation, 0.07 eV is the correction for the cell's size, mostly for the ions' polarisation beyond it. The motion and its forces are only those within the cell. By the forces that set off that motion, the phonons' mean energy is 12 meV, and so the Huang–Rhys factor is 66. That makes the band 0.23 eV wide at half its height in the cold, and 0.48 eV at 300 K. The two states' parabolas cross 0.09 eV up, which is the classical barrier to capture without light. Any error in HSE06's gap passes into these energies. This capture is at the level (+2/+1), 1.32 eV above the valence-band top and 1.01 eV below the conduction-band bottom. That isn't among the levels above, since the state at a charge of +1 misses being stable by 0.47 eV where it comes nearest. In that state, with one unpaired electron and 45% of the atoms' spin on two Zn, its 4 nearest Zn (at first 2.63 Å away) move by up to 0.4 Å outwards. Stiff modes rule the phonons' mean energy, so the Huang–Rhys factor is a lower bound. In our tests in GaN, this method's emission peaks were 0.15 to 0.9 eV too low.", "No run was made at a negative charge, since the search stops where PBEsol shows no level of the defect's own for more electrons, so such a state isn't ruled out.", "A separate search, for the crystal's doping limits, found this defect lower in the first supercell, with a formation energy at the valence-band top of 4.35 eV at a charge of −1, 5.52 eV at −2 and 7.84 eV at −3. So which charges are stable isn't settled, nor is any level or energy that this undercuts. With the Fermi level at the conduction-band bottom, Zn on Te's site and a distant vacancy of Zn together cost 2.2 eV less, so there this vacancy may turn into such a pair.", "These numbers aren't settled, and are only for information. The charges that came out stable are +2 and 0."]}, "run_times": {"this_property": ["Our DFT code, r²SCAN single point, 2 runs (2 atoms): 4 s (6×6×6 k-mesh) and 5 s (9×9×9 k-mesh) on 4 vCPUs (AMD EPYC).", "Our DFT code, r²SCAN single point with band energies, 3 runs (2 atoms): from 3 s (6×6×6 k-mesh, bands at 9 k-points) to 4 s (6×6×6 k-mesh, bands at 45 k-points) on 4 vCPUs (AMD EPYC), summing to 10 s.", "Our DFT code, HSE06 single point with band energies (2 atoms, 6×6×6 k-mesh, bands at 3 k-points): 14 s on 16 vCPUs (AMD EPYC).", "Our DFT code, r²SCAN DFPT Γ-point phonons, permittivity and Born charges with their ground state (2 atoms, 7×7×7 k-mesh, 7×7×7 k-mesh for the density and further k-points of its own for the field's response): 13 s on 4 vCPUs (AMD EPYC).", "pydefect, finite-size charge corrections, 10 runs: 2 to 3 s each on 4 vCPUs, summing to 21 s.", "Its runs, timed or not, include those on the perfect crystal, and any on an element, but not those behind its hull of competing phases."]}}